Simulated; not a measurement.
{"material": "GaN with Li on 8.33% of the cation sites and Si on 16.7% of the cation sites, stress-free", "series": ["GaN with 4 Li on cation sites and 8 X on cation sites, in a cell of 48 formula units, stress-free: the element X changes", "GaN with n Li on cation sites and 2n Si on cation sites, in a cell of 48 formula units, stress-free: the number n changes"], "method": "Plane-wave PAW DFT in our DFT code, with static nuclei, in a neutral periodic cell of 48 formula units, Ga36Si8Li4N48. Structures were searched with the learned potential PET-MAD, which also proposed the steps, and relaxed on r²SCAN+rVV10's forces at the k-point (¼, ¼, ¼). Values in r²SCAN, PBEsol and LDA are each relaxed again in that functional, on its own lattice, and HSE06's are single points on the r²SCAN+rVV10 structures. Energies, gaps and charges are taken on four k-points that include Γ, after a search for lower electronic states, which also tries spin in the main method, and in the others if the gap is narrow. A gap is between the last filled and the first empty level there, a defect's included. The smooth cutoff is centred at 570 eV, or 510 eV in HSE06. The cell's size and c/a are free, and it keeps its hexagonal shape. The cations are in one fixed quasi-random arrangement. Coordinations are Hoppe's effective ones, with their weighted bond lengths. The dopants' and vacancies' sites aren't searched again in the reversed state, so it can differ in energy. Uniform reversal is a climbing elastic band on which the columns of atoms along c are held in step. The atoms are otherwise free. A barrier is its top over the starting state. That top wasn't tested for a second unstable direction, so a lower way may lie beside it. The polarisation is half the charge that a reversal moves along c, by Berry phases. Those phases, and the images' and the reversed state's energies, are at (¼, ¼, ¼). The steepest slope is the field along c at which the band's own path would run downhill throughout. Nothing is relaxed in a field, so it only estimates the intrinsic coercive field. Real films switch by nuclei and moving walls, at lower fields. The free path holds no atoms, and its barrier depends on the cell's size. It was searched with PET-MAD, on which its way between the saddles rests. The other methods have only the saddle that is highest in the main one.", "known_errors": ["The checks against measurements give mean differences, for r²SCAN+rVV10 unless another method is named. Our marks were set beforehand. A value's is in brackets, and changes between compositions or stresses have to be within 50% of their size, with 80% going the right way.", "The polarisation, against the remanent one of AlScN, AlBN, AlYN, AlGdN, GaScN and ZnMgO films: 7% off on 15 values (mark 10%); the changes are 37% off; 6 of 6 go the right way. This met our marks.", "The steepest slope of a uniform reversal's energy against its polarisation, in stress-free cells, against alloy films' coercive fields: 4.0 times as large on 9 values (mark 50%). This missed our marks. In clamped AlScN it's 6 times. Films switch by nuclei and moving walls.", "That slope's relative changes, against those of coercive fields: the changes are 39% off; 12 of 14 go the right way. This met our marks.", "Barriers have no measured values. Other dopants weren't checked, nor the effects of vacancies.", "VASP's r²SCAN+rVV10 differs by 1% on 6 barriers (of 228 meV per formula unit on average).", "In undoped crystals, on 24 barriers (of 409 meV per formula unit on average), the differences from the RPA are 3% for r²SCAN+rVV10, 4% for r²SCAN, 8% for PBEsol, 4% for LDA and 2% for HSE06.", "The free path is searched twice, the second time harder, and the lower sound one is kept. ", "Our DFT code warns that the Berry phases' mesh is coarse, but 2×2×4 k-points changed 7 polarisations by 0.2% at most.", "Another quasi-random arrangement of the dopants changed 12 uniform barriers by 4% on average, and 19 meV per formula unit at most."], "starting_state": {"r²SCAN+rVV10": {"a_A": 3.136, "c_A": 5.105, "c_over_a": 1.628, "mean_u": 0.3761, "least_and_most_buckling_of_a_column_A": [0.51, 0.82], "volume_per_cation_site_A3": 21.74, "by_element": {"Ga": {"coordination": 3.9, "bond_A": 1.934, "bader_charge_e": 1.67}, "Si": {"coordination": 3.9, "bond_A": 1.77, "bader_charge_e": 3.15}, "Li": {"coordination": 3.8, "bond_A": 1.992, "bader_charge_e": 0.87}, "N": {"coordination": 3.7, "bond_A": 1.897, "bader_charge_e": -1.85}}}, "gap_eV": {"r²SCAN+rVV10": 1.55, "HSE06": 2.46}}, "uniform_reversal": {"by the layered hexagonal structure": {"motion": "Each buckled layer flattens, and buckles the other way.", "polarisation_uC_per_cm2": {"r²SCAN+rVV10": 139.2, "r²SCAN": 138.5, "PBEsol": 138.7, "LDA": 141.5}, "steepest_slope_as_a_field_there_and_back_MV_per_cm": {"r²SCAN+rVV10": [48.2, 47.0], "r²SCAN": [48.2, 46.8], "PBEsol": [45.1, 44.5], "LDA": [46.4, 45.8]}, "r²SCAN+rVV10": {"anions'_mean_travel_against_the_cations_A": 1.265, "effective_charge_of_an_anion_over_that_travel_e": -2.99, "images": {"charge_switched_uC_per_cm2": [0.0, 5.6, 15.0, 31.1, 57.3, 94.7, 139.4, 183.8, 220.7, 247.0, 263.2, 272.6, 278.3], "largest_force_left_eV_per_A": 0.08}}, "top": {"r²SCAN+rVV10": {"a_A": 3.274, "c_A": 4.564, "c_over_a": 1.394, "mean_u": 0.4997, "least_and_most_buckling_of_a_column_A": [0.0, 0.01], "volume_per_cation_site_A3": 21.18, "by_element": {"Ga": {"coordination": 3.7, "bond_A": 1.938, "bader_charge_e": 1.7}, "Si": {"coordination": 4.1, "bond_A": 1.817, "bader_charge_e": 3.13}, "Li": {"coordination": 4.1, "bond_A": 2.028, "bader_charge_e": 0.88}, "N": {"coordination": 3.6, "bond_A": 1.912, "bader_charge_e": -1.87}}}, "gap_eV": {"r²SCAN+rVV10": 1.44, "HSE06": 2.26}}}}, "r²SCAN+rVV10_structure_at_the_top_by_the_layered_hexagonal_structure": {"cell_A": [[9.821, 0.0, 0.0], [0.0, 11.34, 0.0], [0.0, 0.0, 9.127]], "fractional_positions": {"Ga": "0.0025 0.9994 0.9699; 0.1735 0.2478 0.9473; 0.0050 0.1689 0.2179; 0.1698 0.4142 0.2206; 0.0039 0.9981 0.4679; 0.1715 0.2493 0.4913; 0.9989 0.1663 0.7199; 0.1700 0.4207 0.7212; 0.0017 0.5013 0.9696; 0.0033 0.6714 0.2144; 0.1748 0.9185 0.2125; 0.0045 0.5047 0.4688; 0.1792 0.7464 0.4701; 0.9952 0.6719 0.7252; 0.1629 0.9087 0.7261; 0.3324 0.1644 0.2203; 0.4980 0.4088 0.2234; 0.4926 0.2461 0.4880; 0.3344 0.5042 0.9751; 0.4939 0.7458 0.9978; 0.4925 0.9228 0.2178; 0.4945 0.7435 0.4419; 0.5098 0.9042 0.7204; 0.8325 0.2503 0.9670; 0.6652 0.1720 0.2204; 0.6617 0.9997 0.4671; 0.8366 0.2514 0.4704; 0.6689 0.1688 0.7136; 0.8272 0.4211 0.7185; 0.6625 0.4999 0.9892; 0.8241 0.7469 0.9896; 0.8326 0.9184 0.2155; 0.6649 0.5029 0.4487; 0.8273 0.7476 0.4483; 0.6579 0.6668 0.7195; 0.8313 0.9124 0.7218", "Si": "0.1726 0.7443 0.9700; 0.3415 0.0065 0.9248; 0.4973 0.2471 0.9440; 0.3365 0.0017 0.5135; 0.5007 0.4177 0.7144; 0.3342 0.5002 0.4698; 0.6612 0.0057 0.9686; 0.8350 0.4144 0.2196", "Li": "0.3338 0.1731 0.7143; 0.3310 0.6666 0.2169; 0.3341 0.6629 0.7252; 0.6634 0.6668 0.2188", "N": "0.0031 0.0013 0.2186; 0.1701 0.2495 0.2175; 0.0022 0.1666 0.4682; 0.1762 0.4208 0.4740; 0.9980 0.9989 0.7190; 0.1604 0.2534 0.7206; 0.0007 0.1669 0.9695; 0.1705 0.4170 0.9678; 0.9922 0.4940 0.2213; 0.1621 0.7585 0.1779; 0.0062 0.6739 0.4638; 0.1848 0.9187 0.4807; 0.9946 0.5019 0.7167; 0.1588 0.7489 0.7616; 0.0050 0.6690 0.9753; 0.1888 0.9255 0.9581; 0.3314 0.0048 0.2186; 0.4979 0.2466 0.1969; 0.3343 0.1529 0.4758; 0.4940 0.4149 0.4854; 0.3369 0.9956 0.7185; 0.5088 0.2629 0.7346; 0.3477 0.1598 0.9580; 0.4945 0.4051 0.9522; 0.3378 0.4906 0.2507; 0.5006 0.7620 0.2195; 0.3310 0.6532 0.4695; 0.4886 0.9270 0.4748; 0.3461 0.4856 0.6943; 0.4969 0.7482 0.7200; 0.3251 0.6650 0.9726; 0.4969 0.9353 0.9630; 0.6659 0.0071 0.1886; 0.8349 0.2571 0.2174; 0.6643 0.1676 0.4705; 0.8359 0.4176 0.4434; 0.6678 0.0043 0.7467; 0.8332 0.2545 0.7192; 0.6550 0.1668 0.9633; 0.8340 0.4166 0.9943; 0.6737 0.4812 0.2189; 0.8355 0.7530 0.2168; 0.6639 0.6646 0.4800; 0.8283 0.9196 0.4661; 0.6559 0.4914 0.7192; 0.8290 0.7489 0.7214; 0.6604 0.6623 0.9587; 0.8203 0.9249 0.9707"}}, "run_times": ["one route's r²SCAN+rVV10 relaxations and elastic bands in our DFT code, with starts and steps from PET-MAD (96 atoms): 686 s on 8 vCPUs (AMD EPYC 9755).", "a search for paths with PET-MAD, and its r²SCAN+rVV10 saddles in our DFT code, 2 runs (96 atoms): 2,917 to 7,717 s each on 16 vCPUs (AMD EPYC 9755).", "r²SCAN+rVV10 single points in our DFT code, with a search for lower electronic states and Bader charges (96 atoms): 867 s on 8 vCPUs (AMD EPYC 9755).", "the phases, bands and saddle relaxed again in r²SCAN, in our DFT code, with steps from PET-MAD (96 atoms): 1,286 s on 8 vCPUs (AMD EPYC 9755).", "r²SCAN single points in our DFT code, with a search for lower electronic states (96 atoms): 128 s on 8 vCPUs (AMD EPYC 9755).", "the phases, bands and saddle relaxed again in PBEsol, in our DFT code, with steps from PET-MAD (96 atoms): 601 s on 8 vCPUs (AMD EPYC 9755).", "PBEsol single points in our DFT code, with a search for lower electronic states (96 atoms): 251 s on 8 vCPUs (AMD EPYC 9755).", "the phases, bands and saddle relaxed again in LDA, in our DFT code, with steps from PET-MAD (96 atoms): 515 s on 8 vCPUs (AMD EPYC 9755).", "LDA single points in our DFT code, with a search for lower electronic states (96 atoms): 113 s on 8 vCPUs (AMD EPYC 9755).", "HSE06 single points in our DFT code, with a search for lower electronic states (96 atoms): 53 s on one H100.", "r²SCAN+rVV10 single points in our DFT code, with a search for lower electronic states and Berry phases (96 atoms): 274 s on 8 vCPUs (AMD EPYC 9755).", "r²SCAN single points in our DFT code, with a search for lower electronic states and Berry phases (96 atoms): 201 s on 8 vCPUs (AMD EPYC 9755).", "PBEsol single points in our DFT code, with a search for lower electronic states and Berry phases (96 atoms): 151 s on 8 vCPUs (AMD EPYC 9755).", "LDA single points in our DFT code, with a search for lower electronic states and Berry phases (96 atoms): 122 s on 8 vCPUs (AMD EPYC 9755)."]}